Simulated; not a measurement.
{"formula": "SrNi6Cu6", "space_group": "Immm", "property": "electric field gradients and quadrupole couplings", "method": {"name": "r²SCAN", "program": "our DFT code", "known_error": "In our tests on 74 crystals, 83 quadrupole couplings of various elements lay typically 10% from the measured ones, and within 25% four times in five, though small ones can be far off."}, "notes": ["The gradients are for atoms at rest. Vzz is the tensor's principal value of largest size. A coupling is the size of eQVzz/h, for the isotope's tabulated quadrupole moment Q (Stone, IAEA, INDC(NDS)-0833, 2021). A site's number counts its element's sites in the structure's order."], "caution": "Some of these results are doubtful; see the notes after them.", "structure": {"cell": {"a": 4.705, "b": 8.327, "c": 8.389}, "sites": [["Sr", "2a", 0, 0, 0], ["Ni", "4j", 0.5, 0, 0.2388], ["Ni", "8k", 0.25, 0.25, 0.25], ["Cu", "4g", 0, 0.3564, 0], ["Cu", "4h", 0, 0.269, 0.5], ["Cu", "4i", 0, 0, 0.3535]], "relaxed_in": "r²SCAN", "starting_structure": "a calculated one from the Alexandria database"}, "values": {"sites": {"Sr": {"Vzz_1e21_V_per_m2": 0.96, "asymmetry": 0.85, "isotope": "87Sr", "quadrupole_coupling_size_MHz": 7.09, "highest_NQR_line_MHz": 1.11}, "Ni1": {"Vzz_1e21_V_per_m2": -2.83, "asymmetry": 0.25, "isotope": "61Ni", "quadrupole_coupling_size_MHz": 11.1, "highest_NQR_line_MHz": 5.6}, "Ni2": {"Vzz_1e21_V_per_m2": -2.86, "asymmetry": 0.56, "isotope": "61Ni", "quadrupole_coupling_size_MHz": 11.2, "highest_NQR_line_MHz": 5.89}, "Cu1": {"Vzz_1e21_V_per_m2": -2.51, "asymmetry": 0.63, "Vzz_axis": "along c", "isotope": "63Cu", "quadrupole_coupling_size_MHz": 13.3, "highest_NQR_line_MHz": 7.09}, "Cu2": {"Vzz_1e21_V_per_m2": -3.72, "asymmetry": 0.05, "Vzz_axis": "along c", "isotope": "63Cu", "quadrupole_coupling_size_MHz": 19.8, "highest_NQR_line_MHz": 9.91}, "Cu3": {"Vzz_1e21_V_per_m2": 2.21, "asymmetry": 0.36, "Vzz_axis": "along c (towards a neighbouring Cu)", "isotope": "63Cu", "quadrupole_coupling_size_MHz": 11.7, "highest_NQR_line_MHz": 6.0}}}, "ground_state": {"method": "r²SCAN", "program": "our DFT code", "energy_above_hull_meV_per_atom": 71, "magnetic_order": "none"}, "notes_on_the_results": {"notes": ["By Löwdin's projections, Cu1's d orbitals hold 9.77 electrons, and dxy + dx²−y² − (dxz + dyz)/2 − dz² is +0.04, with z along the axis of Vzz; Cu2's d orbitals hold 9.76 electrons, and dxy + dx²−y² − (dxz + dyz)/2 − dz² is +0.04, with z along the axis of Vzz; Cu3's d orbitals hold 9.77 electrons, and dxy + dx²−y² − (dxz + dyz)/2 − dz² is −0.03, with z along the axis of Vzz. These counts move charge from anions to cations, so they compare only between sites with like neighbours, and to about 0.03 electron. A positive imbalance makes Vzz more positive, but uneven p orbitals, which aren't counted, often outweigh it.", "The gradient at Ni1 and Ni2 is less sure than the known error says. In our repeats of gradients over 0.3 × 10²¹ V/m² that passed our other checks, our DFT code's and VASP's sizes differed by over a quarter at 17 of 48 sites of Ni and 12 of 44 of Ir, against 4% of all others.", "At Sr, Ni1 and Ni2, a coarser mesh of k-points may change the gradient by up to a quarter, or by 0.04 × 10²¹ V/m² where it is small.", "Where the asymmetry is near 1, Vzz's sign and axis say little."]}, "run_times": {"this_property": ["Our DFT code, r²SCAN single point with electric field gradients, 2 runs (13 atoms): 39 s (540 k-points) and 42 s (1,215 k-points) on 16 vCPUs (Intel Xeon).", "Our DFT code, r²SCAN single point (13 atoms, 540 k-points): 46 s on 16 vCPUs (Intel Xeon).", "Together these used 34 vCPU-minutes."]}}